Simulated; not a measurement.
{"formula": "K3MnO3", "space_group": "P2_1/c", "property": "magnetic ground state among collinear orders", "method": {"name": "r²SCAN+U (U = 1.7 eV on Mn)", "program": "dft", "known_error": "On oxides and halides with a U in our tests, it told rightly whether a magnet has a net moment or is an antiferromagnet in 158 of 184, missed measured ordered moments by 0.3 μB on average, and gave an order to 10 of 11 that really have none. Its competing phases and elements may have used one too. Put on one zero, their energies agreed within 0.13 meV per atom in nine of ten, but about one magnetic run in fifty ended in another state."}, "notes": ["The moments are spins alone, and a site's is that within a sphere whose radius is about 0.4 of its atom's shortest bond.", "A label such as O3 counts that element's sites, in the structure's order.", "In our tests on oxides, the gap in r²SCAN with a U missed measured ones by 0.5 eV on average, and was about as often too wide as too narrow."], "caution": "Some of these results are doubtful; see the notes after them.", "values": {"magnetic_order": "antiferromagnetic", "kind_of_order_is_decided_in_this_method": true, "net_moment_μB_per_formula_unit": 0.0, "site_moments_μB": {"Mn": [3.11, -3.11], "O3": [0.03, -0.03]}, "list_of_orders": [{"order": "the ground state's order (spins opposed in all of the Mn–Mn pairs at 2.87 Å, all at 5.17 Å, all at 5.20 Å and none at 6.28 Å)", "energy_meV_per_magnetic_atom": -23}, {"order": "spins opposed in all of the Mn–Mn pairs at 2.87 Å, all at 5.17 Å, all at 5.20 Å and all at 6.28 Å", "energy_meV_per_magnetic_atom": -23}, {"order": "spins opposed in all of the Mn–Mn pairs at 2.87 Å, none at 5.17 Å, none at 5.20 Å and half at 6.28 Å", "energy_meV_per_magnetic_atom": -23}, {"order": "spins opposed in all of the Mn–Mn pairs at 2.87 Å, all at 5.17 Å, none at 5.20 Å and half at 6.28 Å", "energy_meV_per_magnetic_atom": -23}, {"order": "parallel spins", "energy_meV_per_magnetic_atom": 0}]}, "structure": {"cell": {"a": 6.605, "b": 11.461, "c": 6.721, "beta": 96.14}, "sites": [["K", "4e", 0.0218, 0.2245, 0.0789], ["K", "4e", 0.3481, 0.5117, 0.6424], ["K", "4e", 0.4726, 0.2108, 0.4958], ["Mn", "4e", 0.1577, 0.5039, 0.1593], ["O", "4e", 0.1096, 0.0748, 0.4021], ["O", "4e", 0.275, 0.1195, 0.8076], ["O", "4e", 0.3012, 0.6281, 0.2829]], "relaxed_in": "r²SCAN+U (U = 1.7 eV on Mn)", "starting_structure": "a measured one from the Crystallography Open Database"}, "ground_state": {"method": "r²SCAN+U", "program": "dft", "energy_above_hull_meV_per_atom": 0}, "notes_on_the_results": {"notes": ["By their coarse meshes of k-points, the list's energies can be several meV off.", "Spins are opposed in all of the Mn–Mn pairs at 2.82 Å. The spins form (001) layers 1.2 to 2.1 Å apart, two up and two down.", "This is the lowest state found from 13 collinear starts. The list's distances and energies, per Mn, are from rougher runs with fewer k-points, on the structure relaxed from parallel spins. With the two compared states relaxed and with the full k-points, this state lies 28 meV per Mn below parallel spins. The list leaves out further states, from −23 up.", "The electrons with a U may settle in several states, and this is the lowest that a search found in this cell."]}}